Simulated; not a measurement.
{"material": "amorphous B₅₀C₅₀ at 2.099 g/cm³", "nominal_atomic_percent": {"B": 50.0, "C": 50.0}, "how_its_cells_were_made": "Learned potentials (NEPs) cooled 6 melts of about 100 atoms (starting temperature 3000 to 3700 K) at 6.6 to 32 K/ps, at the stated density. Of several coolings of each, the amorphous one of lowest energy was annealed by the learned potential PET-MAD. The amorphous ones were 6 from NEP89. VASP, in r²SCAN+rVV10 without spin, then relaxed each glass's atoms at 0 K. Springs hindered gas molecules from forming while it was hot. The density is an input. So fast a quench leaves far more dangling bonds than a real film has, and the composition may really crystallise or unmix.", "cell": "Number 6 of 6. One cell's values scatter about the glass's.", "atoms_in_the_cell": {"B": 50, "C": 50}, "structure": {"method": "A learned potential's quench, last relaxed in r²SCAN+rVV10 by our DFT code.", "cubic_cell_side_angstrom": 9.665, "positions_angstrom": {"B": [[7.64, 4.5, 7.74], [9.05, 6.54, 4.79], [7.3, 0.27, 2.43], [5.09, 4.26, 0.45], [9.53, 4.73, 4.76], [9.01, 8.24, 9.19], [5.54, 3.17, 1.8], [5.27, 6.47, 1.89], [5.34, 4.08, 7.04], [0.77, 2.8, 0.19], [2.08, 0.33, 4.63], [8.62, 5.6, 0.47], [5.82, 1.55, 1.05], [4.21, 6.94, 9.24], [7.8, 4.68, 2.83], [5.1, 2.25, 8.66], [6.86, 0.98, 5.05], [0.78, 9.27, 8.47], [1.75, 8.08, 3.7], [5.62, 8.83, 0.79], [5.14, 8.03, 7.56], [9.6, 8.46, 5.98], [7.81, 8.81, 7.94], [3.35, 6.07, 6.52], [9.55, 1.42, 3.09], [6.9, 5.27, 5.23], [5.85, 8.51, 3.48], [3.78, 5.41, 8.78], [0.54, 6.94, 1.59], [9.12, 8.94, 4.12], [1.36, 3.42, 3.45], [0.17, 2.63, 7.14], [9.1, 3.77, 0.54], [5.6, 1.42, 6.15], [2.94, 8.18, 9.54], [9.63, 1.19, 9.12], [7.95, 0.12, 9.43], [4.27, 7.51, 5.01], [0.22, 9.16, 1.74], [8.61, 0.73, 7.81], [4.85, 0.84, 4.06], [0.7, 5.34, 2.27], [2.59, 4.14, 1.53], [3.29, 2.04, 0.76], [3.73, 7.75, 2.42], [7.36, 3.3, 9.08], [2.98, 8.73, 6.89], [2.49, 5.82, 4.0], [2.53, 2.47, 8.12], [3.56, 0.07, 8.82]], "C": [[6.33, 0.34, 3.74], [6.26, 4.29, 2.6], [0.38, 3.19, 4.67], [9.33, 8.83, 7.48], [5.29, 8.03, 2.1], [8.2, 1.69, 5.36], [0.75, 5.88, 5.09], [4.95, 5.81, 0.51], [5.88, 7.51, 4.67], [9.65, 9.57, 0.27], [4.44, 1.93, 1.84], [3.18, 7.31, 3.84], [4.7, 8.5, 9.15], [8.19, 4.61, 9.09], [3.95, 4.76, 7.3], [2.45, 1.27, 3.39], [3.96, 7.51, 6.56], [6.05, 2.9, 0.19], [8.99, 4.63, 1.84], [2.29, 8.93, 8.29], [5.79, 2.51, 7.28], [7.29, 2.78, 7.55], [3.81, 1.34, 3.05], [4.36, 0.8, 5.63], [2.13, 5.51, 5.62], [6.93, 7.9, 5.72], [3.61, 4.67, 0.48], [9.23, 6.97, 0.42], [5.94, 6.07, 4.31], [3.15, 0.19, 5.78], [8.36, 7.94, 5.16], [3.65, 1.68, 8.91], [0.97, 2.39, 8.4], [8.14, 5.18, 4.31], [0.89, 8.94, 4.78], [2.84, 3.75, 7.22], [6.69, 4.8, 6.66], [2.64, 8.12, 1.37], [0.89, 3.3, 5.97], [8.4, 2.03, 6.83], [1.39, 2.06, 2.64], [1.39, 8.24, 2.16], [5.63, 5.52, 3.07], [2.07, 4.69, 2.91], [1.97, 4.15, 6.25], [9.08, 2.13, 4.39], [8.82, 0.03, 2.77], [1.93, 2.62, 1.25], [6.78, 0.3, 0.9], [6.63, 8.23, 7.05]]}}, "density": {"method": "It's an input.", "g_per_cm3": 2.1}, "pressure": {"method": "The static pressure at that density, in r²SCAN+rVV10 by our DFT code.", "known_error": "It was within 1.5 GPa of VASP's in 19 films. It depends on the quench, and isn't a prediction of a deposited film's stress.", "gpa": -4.8}, "thermal_conductivity": {"method": "Calculated by the harmonic theory of Allen and Feldman, in r²SCAN+rVV10 without spin, by our plane-wave PAW DFT code. That relaxed the cell's atoms again at its volume, to 0.003 eV/Å, and found its force constants by perturbation theory, at 500 eV and the k-point (¼, ¼, ¼). They were interpolated to 4×4×4 wavevectors. The long-ranged forces of the Born charges are left out in this cell, where the filled and empty levels at that k-point, which may be a defect's, lie within 0.5 eV, and the levels there are smeared by 0.05 eV. A mode's diffusivity sums its couplings to the others by the heat flux, and we gave that sum's delta function a Gaussian's standard deviation of 2.3 meV, which is four spacings of the lower half of the modes. The modes have Bose–Einstein statistics, and the structure is frozen at every temperature. Anharmonicity, the long free paths of sound waves, any electrons' heat and a film's interfaces are left out.", "known_error": "It failed its check, and can read far too low. For 17 films of silicon nitride, silicon and carbon at room temperature, it gave a median 0.7 of the measured value, and 0.4 to 1.0 for eight in ten. It told them apart no better than one constant does. Hydrogenated silicon came out at a third of the measured value, and a bulk diamond-like carbon at under a tenth. Three carbon films read 0.8 to 1.5 at room temperature, and 0.4 to 0.9 at 100 K.", "cautions": ["Some of these results are doubtful; see the notes after them."], "at_300_k_w_per_m_k": 1.67, "along_x_y_and_z_at_300_k_w_per_m_k": [1.86, 1.31, 1.83], "by_temperature_w_per_m_k": {"100 K": 0.435, "150 K": 0.792, "200 K": 1.13, "250 K": 1.43, "300 K": 1.67, "400 K": 2.01, "500 K": 2.22, "600 K": 2.36}, "notes_on_the_results": {"cautions": ["In this cell, halving or doubling the Gaussian changes the value at 100 K by 17%."]}}, "run_times": ["r²SCAN+rVV10 relaxation, perturbation theory and Allen–Feldman sums in our DFT code (100 atoms): 328 s on 16 vCPUs (AMD EPYC)."]}